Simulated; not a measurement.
{"material": "WS₂ on ZrS₂", "family": "stacked monolayers of transition-metal dichalcogenides", "design": {"first": "ZrS2", "second": "WS2"}, "what": "The band offsets of one monolayer on another. The barrier for an electron is the second sheet's conduction edge less the first's, and for a hole the first's valence edge less the second's. Where a sheet's two faces are of different elements, the one named last faces the other sheet. A polar sheet's free structure may be given either way up. No sheet's stability was tested. Structures are Cartesian, in Å.", "method": "Each free sheet is relaxed in r²SCAN+rVV10 within its structure type, after a rough relaxation in PBEsol. Its band edges against the vacuum are HSE06's, with r²SCAN's shift by spin–orbit coupling. A slightly strained common cell, relaxed in r²SCAN+rVV10, adds the dipole that joining makes. It stands for a twisted or incommensurate stack, on which the spacing and binding depend. The sheets' mixing of states and screening of each other are left out, as are excitons, and an alloy is one ordered cell. All is in VASP, without spin polarisation.", "check_against_measurements": {"summary": "Five measured barriers for electrons, all between dichalcogenides of Mo, W or Pt, were missed by 0.07 eV on average, and the difference between two that share a sheet by 0.13 eV, against 0.29 for predicting no change. Three are differences of excitons' energies that neglect their binding, so are probably too small (Baranowski 2017, Catanzaro 2023, Zhao 2024), one is converted from a valence offset (Li 2021, with Goryca 2019's gaps), and the only one from tunnelling spectra was missed by 0.26 eV (Zhang 2025). No polar sheet, no sheet of Zr, Hf or Pd, and no gap or binding energy was checked.", "properties": {"barrier for electrons": {"bar": "missed, with only five measured junctions and four independent changes, where it asks for six of each (their error in a change was 0.13 eV, against 0.29 for predicting none)", "least_change_taken_as_resolved": "0.3 eV"}}, "failed": {"barrier for holes": "an error in a change of 1.12 eV, against a bar of 0.35 and 1.07 for predicting no change, mostly through three doubtful measurements among nine"}}, "first": {"name": "ZrS2", "formula": "ZrS2", "structure_type": "octahedra, like CdI₂", "edges_against_the_facing_vacuum_eV": {"r2SCAN": {"valence": -6.782, "conduction": -5.244}, "HSE06": {"valence": -7.099, "conduction": -5.074}, "HSE06_with_spin_orbit_shift": {"valence": -7.056, "conduction": -5.076}}, "edges_in_this_cell's_zone": ["Γ", "M"], "gap_eV": 1.981, "least_direct_gap_eV": 2.562, "vacuum_rise_from_far_to_facing_side_eV": -0.0, "before_relaxing": {"symbols": ["S", "Zr", "S"], "cell": [[3.6751, 0.0, 0.0], [-1.83755, 3.18273, 0.0], [0.0, 0.0, 16.900193]], "positions": [[-0.0, 2.12182, 7.0], [0.0, 0.0, 8.450097], [1.83755, 1.06091, 9.900193]]}, "relaxed": {"symbols": ["S", "Zr", "S"], "cell": [[3.678316, 0.0, 0.0], [-1.839158, 3.185515, 0.0], [0.0, 0.0, 16.88292]], "positions": [[-0.0, 2.123677, 7.0], [-0.0, 0.0, 8.44146], [1.839158, 1.061838, 9.88292]]}}, "second": {"name": "WS2", "formula": "WS2", "structure_type": "trigonal prisms, like MoS₂", "edges_against_the_facing_vacuum_eV": {"r2SCAN": {"valence": -5.894, "conduction": -3.929}, "HSE06": {"valence": -6.093, "conduction": -3.777}, "HSE06_with_spin_orbit_shift": {"valence": -5.878, "conduction": -3.834}}, "edges_in_this_cell's_zone": ["K", "K"], "gap_eV": 2.044, "least_direct_gap_eV": 2.044, "vacuum_rise_from_far_to_facing_side_eV": -0.0, "before_relaxing": {"symbols": ["S", "W", "S"], "cell": [[3.1702, 0.0, 0.0], [-1.5851, 2.745474, 0.0], [0.0, 0.0, 17.166287]], "positions": [[0.0, 1.830316, 7.0], [0.0, 0.0, 8.583144], [0.0, 1.830316, 10.166287]]}, "relaxed": {"symbols": ["S", "W", "S"], "cell": [[3.173337, 0.0, 0.0], [-1.586668, 2.74819, 0.0], [0.0, 0.0, 17.126216]], "positions": [[-0.0, 1.832127, 7.0], [-0.0, 0.0, 8.563108], [-0.0, 1.832127, 10.126216]]}}, "alignment": "type II, with electrons in ZrS₂ and holes in WS₂, 0.86 eV apart", "barriers_from_first_into_second_eV": {"electron": 1.185, "hole": -1.121}, "stack": {"principal_strains": [[-0.0019, -0.0019], [0.0019, 0.0019]], "spacing_A": 3.371, "rigid_binding_meV_per_A2": 15.7, "rise_of_second_sheet_by_the_dipole_eV": -0.057, "before_relaxing": {"symbols": ["S", "Zr", "S", "S", "Zr", "S", "S", "Zr", "S", "S", "W", "S", "S", "W", "S", "S", "W", "S", "S", "W", "S"], "cell": [[6.358863, 0.0, 0.0], [-3.179431, 5.506938, 0.0], [0.0, 0.0, 23.411136]], "positions": [[2.119621, 3.671292, 7.0], [0.0, 3.671292, 8.44146], [1.05981, 1.835646, 9.88292], [2.119621, 0.0, 7.0], [0.0, 0.0, 8.44146], [-2.119621, 3.671292, 9.88292], [-1.05981, 1.835646, 7.0], [3.179432, 1.835646, 8.44146], [4.239242, -0.0, 9.88292], [0.310001, 2.005646, 16.411136], [-1.279716, 2.923469, 14.848028], [0.310001, 2.005646, 13.28492], [3.489432, 2.005646, 16.411136], [1.899716, 2.923469, 14.848028], [3.489432, 2.005646, 13.28492], [-1.279715, 4.759115, 16.411136], [0.31, 0.17, 14.848028], [-1.279715, 4.759115, 13.28492], [1.899716, 4.759115, 16.411136], [3.489432, 0.17, 14.848028], [1.899716, 4.759115, 13.28492]]}, "relaxed": {"symbols": ["S", "Zr", "S", "S", "Zr", "S", "S", "Zr", "S", "S", "W", "S", "S", "W", "S", "S", "W", "S", "S", "W", "S"], "cell": [[6.358863, 0.0, 0.0], [-3.179431, 5.506938, 0.0], [0.0, 0.0, 23.382647]], "positions": [[2.119833, 3.671609, 7.000242], [0.000221, 3.671459, 8.445042], [1.062145, 1.834936, 9.886446], [2.119814, -0.000542, 7.0], [0.000433, 3.9e-05, 8.4455], [4.238993, 3.670943, 9.890243], [-1.059709, 1.835712, 7.000603], [3.179307, 1.835306, 8.444667], [4.23782, 0.000832, 9.889154], [0.30977, 2.0056, 16.382647], [-1.280586, 2.924142, 14.820741], [0.306771, 2.006495, 13.262562], [3.489326, 2.005584, 16.382022], [1.899792, 2.922959, 14.820851], [3.488707, 2.004974, 13.256566], [-1.279743, 4.75921, 16.382107], [0.31025, 0.169951, 14.82081], [-1.278408, 4.761127, 13.257788], [1.89981, 4.758932, 16.382305], [3.490098, 0.170118, 14.820442], [1.900814, 4.757409, 13.259618]]}}, "run_times": ["r²SCAN+rVV10 relaxation of a free sheet in VASP, on 9×9 k-points (3 atoms): 298 s on 16 vCPUs (Intel Xeon).", "r²SCAN and HSE06 bands of a free sheet in VASP, on 12×12 k-points (3 atoms): 104 s on 16 vCPUs (Intel Xeon).", "r²SCAN bands of a free sheet with spin–orbit coupling in VASP, on 24×24 k-points (3 atoms): 201 s on 16 vCPUs (AMD EPYC).", "r²SCAN+rVV10 relaxation of a free sheet in VASP, on 10×10 k-points (3 atoms): 177 s on 16 vCPUs (AMD EPYC).", "r²SCAN and HSE06 bands of a free sheet in VASP, on 18×18 k-points (3 atoms): 328 s on 16 vCPUs (AMD EPYC).", "r²SCAN bands of a free sheet with spin–orbit coupling in VASP, on 36×36 k-points (3 atoms): 400 s on 16 vCPUs (AMD EPYC).", "r²SCAN+rVV10 search for the stack's spacing in VASP, on 4×4 k-points (21 atoms): 365 s on 16 vCPUs (AMD EPYC).", "r²SCAN+rVV10 relaxation of the stack in VASP, on 4×4 k-points (21 atoms): 362 s on 16 vCPUs (AMD EPYC).", "r²SCAN+rVV10 energy and dipole of the stack in VASP, on 4×4 k-points (21 atoms): 315 s on 16 vCPUs (Intel Xeon).", "r²SCAN+rVV10 energy and dipole of the stack's lower sheet in VASP, on 4×4 k-points (9 atoms): 126 s on 16 vCPUs (AMD EPYC).", "r²SCAN+rVV10 energy and dipole of the stack's upper sheet in VASP, on 4×4 k-points (12 atoms): 148 s on 16 vCPUs (AMD EPYC)."]}